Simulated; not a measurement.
{"formula": "V4W2Al3C3", "space_group": "C2/c", "property": "Bader charges", "method": {"name": "r²SCAN, with Bader's analysis of the density", "program": "our DFT code", "known_error": "In our tests on over 100 crystals, our DFT code's and VASP's mean charges of an element differed by 0.01 e in the median, and by about 0.3 e at most, in perchlorates, where our DFT code's match a calculation with all the electrons."}, "notes": ["A Bader charge is not an oxidation state: in a salt it's usually smaller, and in an alloy it also counts how the atoms share the space.", "Our own script averages the atoms' charges, and gives any maximum of the density on a bond between two like atoms of a non-metal or metalloid to those atoms.", "Electrons between the atoms, as in an electride, count as an atom's unless the density has a maximum there.", "The values leave out spin–orbit coupling."], "values": {"mean_charges_e": {"V": 1.06, "W": 0.12, "Al": 0.21, "C": -1.71}, "mean_basin_volumes_Å3": {"V": 10.0, "W": 17.8, "Al": 14.3, "C": 9.8}}, "structure": {"cell": {"a": 8.792, "b": 5.076, "c": 13.54, "beta": 102.5}, "sites": [["V", "8f", 0.1118, 0.0833, 0.0857], ["V", "8f", 0.2215, 0.0835, 0.4143], ["W", "8f", 0.0538, 0.4165, 0.9108], ["Al", "4e", 0, 0.9268, 0.25], ["Al", "8f", 0.1718, 0.4116, 0.25], ["C", "4c", 0.25, 0.25, 0], ["C", "8f", 0.0855, 0.2436, 0.5]], "relaxed_in": "r²SCAN", "starting_structure": "a calculated one from the Open Quantum Materials Database"}, "ground_state": {"method": "r²SCAN", "program": "our DFT code", "energy_above_hull_meV_per_atom": 40, "magnetic_order": "none"}, "run_times": {"this_property": ["Our DFT code, r²SCAN single point with Bader charges (24 atoms, 297 k-points): 50 s on 16 vCPUs (Intel Xeon)."]}}